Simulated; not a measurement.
{"formula": "CoIn(BO3)2", "space_group": "R-3", "property": "refractive index and optical absorption", "method": {"name": "r²SCAN+U by independent particles, moved to HSE06's gap, without excitons, local fields, phonons or spin–orbit coupling", "program": "dft"}, "notes": ["The onsets share the error of HSE06's gap. In our tests on eight compounds of Cr, Fe, Co or Ni without moments, HSE06's gap was always wider than the measured one, by 0.5 to 2.3 eV, about as much as it lay above plain r²SCAN's.", "Coordinates of k are in the reciprocal axes of the conventional cell.", "The remaining notes are on the crystal's structure and ground state.", "In a compound of low-spin Fe, Co or Ni without moments, the gap in r²SCAN+U can be too wide as well as too narrow."], "caution": "Some of these results are doubtful; see the notes after them.", "values": {"refractive_index_at_long_wavelengths": 1.99, "electronic_permittivity": 3.95, "refractive_index_at_589_nm": 2.04, "refractive_index_at_589_nm_by_polarisation": {"across c": 2.09, "along c": 1.93}, "birefringence_at_long_wavelengths": 0.143, "birefringence_at_589_nm": 0.163, "abbe_number": 25, "onset_of_direct_absorption_at_1_per_μm_eV": 4.37, "onset_above_band_gap_eV": 0.03, "onset_of_direct_absorption_at_10_per_μm_eV": 4.59, "direct_absorption_at_589_nm_per_μm": 0, "efficiency_of_an_ideal_solar_cell_0.5_μm_thick_by_direct_absorption_percent": 0.0}, "structure": {"cell": {"a": 4.638, "c": 14.679}, "sites": [["Co", "3a", 0, 0, 0], ["In", "3b", 0, 0, 0.5], ["B", "6c", 0, 0, 0.2599], ["O", "18f", 0.0247, 0.3846, 0.4101]], "relaxed_in": "r²SCAN+U (U = 2.3 eV on Co)", "starting_structure": "a calculated one from the Alexandria database"}, "ground_state": {"method": "r²SCAN+U", "program": "dft", "energy_above_hull_meV_per_atom": 29, "magnetic_order": "none"}, "notes_on_the_results": {"notes": ["The shift to HSE06's gap, of 1.38 eV, is probably set by d or f levels. It would then be false for the other transitions, and this spectrum far from the real one.", "Every transition is moved up by 1.38 eV, which makes the least direct gap 4.37 eV, as in HSE06. The band gap in HSE06 is 4.34 eV, and without phonons nothing is absorbed between the two.", "The transition across r²SCAN+U's least direct gap, at a point near k = (0.47, −0.24, 0.8), is weak: its Kane energy 2|p|²/m is 0.06 eV, as a mean over polarisations (0.09 across c and 0.00 along c). No transition at that point up to 3.0 eV higher has a mean Kane energy of 1 eV.", "Some polarisation reaches 1 per μm at 4.37 eV, and at 4.47 eV all of them do, a spread of 0.10 eV. By axis, it is first reached at 4.37 eV across c and 4.47 eV along c.", "Up to 11 eV, the mean ε₂, smoothed by 0.1 eV, has peaks of 4.4 at 4.8 eV, 3.9 at 5.6 eV, 3.2 at 7.2 eV and 3.0 at 9.9 eV.", "If this gap lies between the filled and the empty d levels of Co, HSE06 may overstate it, since in pyrite it sets such levels over 1 eV farther apart than GW does (Zhang and Jiang, 2021, Front. Chem. 9, 747972). The onsets would then be too high, and the index too low.", "The remaining notes are on the crystal's structure and ground state.", "The crystal's relaxation began in space group P-1 with 10 atoms in the primitive cell, and ended within 0.03 Å of the higher symmetry of space group R-3."], "on_the_method": {"known_error": "In our test on pyrite, in which so large a shift was set by d levels, this method put the edge of absorption over 1 eV too high."}}, "run_times": {"this_property": ["HSE06 single point with band energies (10 atoms, 100 k-points, bands at 15 k-points): 14 s on 16 vCPUs (AMD EPYC).", "r²SCAN+U single point with independent-particle optics, 2 runs (10 atoms, 448 k-points): 17 s (1 k-point for the optics, 20 empty bands) and 1.8 min (29 empty bands, k·p interpolation between the k-points) on 16 vCPUs (AMD EPYC).", "Together these used 37 vCPU-minutes."]}}